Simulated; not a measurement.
{"formula": "TaMoNi6", "space_group": "Pmm2", "property": "relaxed structure and formation energy", "method": {"name": "r²SCAN", "program": "dft", "known_error": "On alloys and other crystals with few anions or none in our tests, it missed measured formation enthalpies by 0.05 eV per atom and volumes by 1.5% on average. Its competing phases and elements may have used one too. Put on one zero, their energies agreed within 0.13 meV per atom in nine of ten, but about one magnetic run in fifty ended in another state."}, "notes": ["A learned potential took the relaxation's first steps, and DFT finished it. No distortion of lower symmetry was looked for, except any that an order of spins or orbitals brings, so the crystal may be unstable against one.", "The values with spin–orbit coupling rest on a further run, with no atom moved. All the others leave it out.", "The hull is built from a list of measured and predicted phases of these elements, in the same method. Most of those were relaxed by a learned potential and then loosely by DFT, which in a few left the potential's cell as it was.", "In our tests the cohesive energies of 22 transition metals missed by 0.4 eV per atom on average, and a compound carries its elements' errors in proportion.", "The states at the Fermi level are averaged over about 0.1 eV.", "A label such as Ni1 counts that element's sites, in the structure's order.", "The formation energy is relative to bcc Ta, bcc Mo and ferromagnetic fcc Ni.", "Our list of phases has no other structure of this formula, so none was compared.", "The relaxed crystal is itself among the listed phases, one from the Materials Project."], "structure": {"cell": {"a": 4.207, "b": 5.017, "c": 4.457}, "sites": [["Ta", "1a", 0, 0, 0], ["Mo", "1d", 0.5, 0.5, 0.3048], ["Ni", "1b", 0, 0.5, 0.9867], ["Ni", "1c", 0.5, 0, 0.3323], ["Ni", "2g", 0, 0.2552, 0.4932], ["Ni", "2h", 0.5, 0.2541, 0.8106]], "relaxed_in": "r²SCAN", "before_relaxation": {"source": "a calculated one from the Materials Project", "space_group": "Pmm2", "cell": {"a": 4.208, "b": 5.018, "c": 4.462}, "sites": [["Ta", "1a", 0, 0, 0], ["Mo", "1d", 0.5, 0.5, 0.3043], ["Ni", "1b", 0, 0.5, 0.9861], ["Ni", "1c", 0.5, 0, 0.3325], ["Ni", "2g", 0, 0.2555, 0.4938], ["Ni", "2h", 0.5, 0.2543, 0.8102]]}}, "values": {"formation_energy_eV_per_atom": -0.198, "energy_above_hull_meV_per_atom": 0, "cohesive_energy_eV_per_atom": 5.39, "band_gap_eV": 0.0, "states_at_fermi_level_per_eV_per_atom": 0.66, "unenhanced_sommerfeld_coefficient_mJ_per_K2_per_mol_of_atoms": 1.55, "density_g_per_cm3": 11.1, "volume_Å3_per_atom": 11.76, "magnetic_order": "none", "formation_energy_with_spin_orbit_eV_per_atom": -0.2, "band_gap_with_spin_orbit_eV": 0.0, "states_at_fermi_level_with_spin_orbit_per_eV_per_atom": 0.65, "dimensions_of_bonding": 3, "is_polar": true, "nearest_neighbours_Å": {"Ni–Ni": 2.46, "Mo–Ni": 2.51, "Ta–Ni": 2.51}, "neighbours": {"Ta": "12 Ni at 2.51 to 2.60 Å [anticuboctahedron]", "Mo": "12 Ni at 2.51 to 2.58 Å [anticuboctahedron]", "Ni1": "2 Ta at 2.51 Å, 8 Ni (2 at 2.52, 4 at 2.56 and 2 at 2.57 Å) and 2 Mo at 2.54 Å [anticuboctahedron]", "Ni2": "8 Ni (2 at 2.48, 4 at 2.57 and 2 at 2.65 Å), 2 Mo at 2.51 Å and 2 Ta at 2.57 Å [anticuboctahedron]", "Ni3": "8 Ni at 2.46 to 2.57 Å, 2 Ta at 2.54 and 2.60 Å and 2 Mo at 2.58 Å [anticuboctahedron]", "Ni4": "8 Ni at 2.47 to 2.65 Å, 2 Mo at 2.52 and 2.57 Å and 2 Ta at 2.60 Å [anticuboctahedron]"}, "shortest_distances_of_other_pairs_Å": {"Ta–Mo": 3.54}, "lowest_mixture_of_other_formulas": [{"formula": "MoNi3", "space_group": "Pmmn", "share_of_atoms": 0.5, "formation_energy_eV_per_atom": -0.054, "structure_is_from": "the Materials Project"}, {"formula": "TaNi3", "space_group": "I4/mmm", "share_of_atoms": 0.5, "formation_energy_eV_per_atom": -0.341, "structure_is_from": "the Materials Project"}], "energy_above_that_mixture_meV_per_atom": 0}, "notes_on_the_results": {"notes": ["No lower state came from starting with parallel or opposed spins."]}, "run_times": {"relaxation_and_ground_state": ["r²SCAN single point, 10 runs: from 13 s (8 atoms, 96 k-points, spin-polarised) to 65 s (16 atoms, 192 k-points, spin-polarised, light settings) on 4 vCPUs, summing to 5.5 min.", "r²SCAN single point, 2 runs (16 atoms, 168 k-points, spin-polarised, light settings): 18 to 19 s each on 16 vCPUs.", "r²SCAN relaxation (8 atoms, 420 k-points, 6 steps): 27 s on 4 vCPUs (Intel Xeon 6975P-C).", "r²SCAN relaxation (8 atoms, 896 k-points, 4 steps): 30 s on 16 vCPUs (Intel Xeon).", "r²SCAN single point with band energies (8 atoms, 490 k-points, bands at 380 k-points): 11 s on 16 vCPUs (AMD EPYC).", "r²SCAN single point with density of states (8 atoms, 216 k-points, 1,728-point k-mesh for the density of states): 1.7 min on 4 vCPUs (AMD EPYC 7R43).", "r²SCAN+SOC single point with density of states (8 atoms, 216 k-points, 1,728-point k-mesh for the density of states): 62 s on 16 vCPUs (Intel Xeon).", "Together these used 68 vCPU-minutes."]}}